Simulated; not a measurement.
{"formula": "Ba2ZnB6O12", "space_group": "P-1", "property": "Seebeck coefficient against doping and temperature", "of": {"carriers": "holes"}, "method": {"name": "Boltzmann equation at a constant relaxation time, on HSE06's bands with spin–orbit coupling, as our own script fitted them to its levels and r²SCAN's", "program": "The DFT code and BoltzTraP2 26.3.1", "known_error": "In our only tests with gaps over 1 eV in r²SCAN, on three oxides and TiCoSb, whose gaps reach 2.2 eV, it fell short of all 14 measured coefficients, typically by a third. Our checks add no k-points between the lines that a note describes, so a value can occasionally be off by several times what they show, above all where many bands cross near an edge, as in a supercell."}, "notes": ["Each mass is that of one parabolic band with as many holes and the same conductivity or Seebeck coefficient.", "While one sign of carrier conducts, the coefficient depends on how the relaxation time changes with energy, and not on its length. The second set of values has scattering in proportion to the density of states, which in doped crystals missed measurements by more, nearly always falling short, and sometimes had the wrong sign.", "The highest power factor is sought among the dopings of 10¹⁷ to 10²¹ per cm³ that give the coefficient the carriers' own sign, and leave the Fermi level within 0.5 eV of the gap.", "Doping only moves the Fermi level in the static crystal's bands, which is crude at 10²¹ per cm³. Phonon drag and polarons are left out, and whether the crystal can be so doped or so heated isn't calculated.", "The remaining notes are on the crystal's structure and ground state.", "The gap in r²SCAN is typically 20 to 30% too narrow, by our tests."], "caution": "Some of these results are doubtful; see the notes after them.", "values": {"net_doping_per_cm3": [1e+18, 1e+19, 1e+20, 1e+21], "seebeck_coefficient_microvolt_per_K": {"300 K": [657, 458, 260, 56], "600 K": [695, 496, 297, 89], "900 K": [716, 518, 319, 113]}, "seebeck_coefficient_with_scattering_by_density_of_states_microvolt_per_K": {"300 K": [649, 450, 251, 47], "600 K": [687, 489, 289, 82], "900 K": [708, 510, 310, 103]}, "seebeck_coefficient_by_axis_microvolt_per_K": {"best conducting": {"300 K": [660, 461, 262, 59], "600 K": [696, 498, 298, 89], "900 K": [717, 518, 319, 112]}, "second": {"300 K": [654, 455, 256, 52], "600 K": [693, 494, 295, 88], "900 K": [716, 518, 318, 114]}, "third": {"300 K": [null, null, null, null], "600 K": [null, null, null, null], "900 K": [null, null, null, null]}}, "conductivity_over_relaxation_time_1e18_per_ohm_m_s": {"300 K": [0.01, 0.1, 1.0, 8.3], "600 K": [0.008, 0.08, 0.78, 6.1], "900 K": [0.0059, 0.059, 0.58, 4.6]}, "conductivity_over_relaxation_time_by_axis_1e18_per_ohm_m_s": {"best conducting": {"300 K": [0.017, 0.17, 1.7, 14], "600 K": [0.013, 0.13, 1.3, 10], "900 K": [0.0099, 0.098, 0.96, 7.7]}, "second": {"300 K": [0.014, 0.14, 1.4, 11], "600 K": [0.011, 0.11, 1.0, 8.0], "900 K": [0.008, 0.079, 0.78, 6.1]}, "third": {"300 K": [null, null, null, null], "600 K": [null, null, null, null], "900 K": [null, null, null, null]}}, "fermi_level_below_the_valence_band_top_eV": {"300 K": [-0.15, -0.09, -0.02, 0.08], "600 K": [-0.34, -0.22, -0.09, 0.06], "900 K": [-0.54, -0.36, -0.18, 0.03]}, "conductivity_mass_in_electron_masses": {"300 K": [2.7, 2.7, 2.8, 3.4], "600 K": [3.5, 3.5, 3.6, 4.6], "900 K": [4.7, 4.7, 4.8, 6.1]}, "seebeck_mass_in_electron_masses": {"300 K": [3.6, 3.5, 3.4, 1.9], "600 K": [2.4, 2.4, 2.3, 1.6], "900 K": [1.9, 1.9, 1.8, 1.4]}, "highest_power_factor_over_relaxation_time_1e10_W_per_m_K2_s": {"300 K": 8.1, "600 K": 8.9, "900 K": 8.3}, "doping_at_that_power_factor_per_cm3": {"300 K": 2e+20, "600 K": 3e+20, "900 K": 4e+20}, "seebeck_coefficient_at_that_power_factor_microvolt_per_K": {"300 K": 182, "600 K": 195, "900 K": 197}, "gap_of_these_bands_eV": 6.03}, "structure": {"cell": {"a": 7.163, "b": 7.203, "c": 11.794, "alpha": 96.45, "beta": 94.33, "gamma": 119.74}, "sites": [["Ba", "2i", 0.1544, 0.3182, 0.4467], ["Ba", "2i", 0.2364, 0.4192, 0.7915], ["Zn", "2i", 0.3927, 0.8626, 0.086], ["B", "2i", 0.1226, 0.0488, 0.132], ["B", "2i", 0.1338, 0.8232, 0.8811], ["B", "2i", 0.2498, 0.4292, 0.1238], ["B", "2i", 0.2501, 0.9204, 0.3753], ["B", "2i", 0.3615, 0.8275, 0.6299], ["B", "2i", 0.4957, 0.2167, 0.6308], ["O", "2i", 0.0387, 0.3879, 0.1279], ["O", "2i", 0.0537, 0.8904, 0.3813], ["O", "2i", 0.0888, 0.9861, 0.8679], ["O", "2i", 0.1477, 0.8778, 0.1267], ["O", "2i", 0.1948, 0.6301, 0.6276], ["O", "2i", 0.2894, 0.2601, 0.1345], ["O", "2i", 0.2943, 0.7512, 0.3713], ["O", "2i", 0.3303, 0.0062, 0.6373], ["O", "2i", 0.3374, 0.86, 0.9054], ["O", "2i", 0.4127, 0.6174, 0.1072], ["O", "2i", 0.4266, 0.1296, 0.3756], ["O", "2i", 0.4612, 0.3799, 0.6265]], "relaxed_in": "r²SCAN", "starting_structure": "a measured one from the Crystallography Open Database"}, "ground_state": {"method": "r²SCAN", "program": "dft", "energy_above_hull_meV_per_atom": 11, "magnetic_order": "none"}, "notes_on_the_results": {"notes": ["The bands are r²SCAN's, corrected by a fit to HSE06's own levels at 37 k-points. Near the edges the fit misses a point that is left out of it by about 4 meV, on average.", "The bands have a gap of 6.03 eV, against a gap of 4.84 eV in r²SCAN with spin–orbit coupling.", "Within 0.3 eV of their top, the valence bands have maxima at a point near k = (0.33, −0.67, 0.31) (2 valleys), at the zone-boundary point k = (0.5, 0, −0.5) (one valley, 0.24 eV lower), at the zone-boundary point k = (0.5, −0.5, 0.5) (one valley, 0.25 eV lower) and at the zone-boundary point k = (0, 0.5, −0.5) (one valley, 0.26 eV lower). Here k is in the reciprocal axes of the conventional cell. Valleys with a barrier of under 15 meV between them count as one. Where two bands cross, the interpolation can make the crossing look like a valley.", "The sums count the calculated bands' states within 1.2 eV of the band edges, with BoltzTraP2's limit on the Fermi function's argument (fd._FD_XMAX) set to 60. For the second set, our script finds the mean squared velocity at each energy in bins of 0.005 meV, on up to eight randomly shifted k-meshes.", "BoltzTraP2 interpolated the bands from 626 k-points that symmetry leaves distinct, and misses further points near the edges by about 1 meV. The crystal's lattice planes lie up to 11.6 Å apart, so each k-point near a band edge was put on a line of 12 across the zone, at right angles to those planes. As a check, the sums were repeated with lines of half as many, and with a Fourier series that is smoother from one line to the next, each time with other random shifts. That changes the given tables of Seebeck coefficients and conductivities by 1% or less, with a coefficient's size taken as at least 86 μV/K and at most 500. The values along an axis are null wherever it conducts under 2% as well as the best, since the fit's errors of a few meV can exceed the bands' own dispersion along it.", "The values without an axis are for grains of all orientations side by side. In so low a symmetry the axes are the conductivity's principal ones, which are found anew at each doping and temperature. It can conduct under 5% as well along the third as it does at best, so the coefficient there is of little use."]}, "run_times": {"this_property": ["r²SCAN+SOC single point with band energies, 8 runs (42 atoms, 24 k-points): from 32 s (bands at 7 k-points) to 1.8 min (bands at 54 k-points) on 16 vCPUs (AMD EPYC), summing to 9.4 min.", "Gaussian-process model of a hybrid's correction to the bands, 3 runs: 2 s each on 4 vCPUs (AMD EPYC), summing to 6 s.", "HSE06+SOC single point with band energies, 5 runs (42 atoms, 12 k-points, bands at 6 k-points, light settings): 1.9 to 2.4 min each on 32 vCPUs (AMD EPYC), summing to 11 min.", "r²SCAN+SOC single point with band energies, 6 runs (42 atoms, 24 k-points): from 2.6 min (bands at 66 k-points) to 5.5 min (bands at 67 k-points) on 16 vCPUs (Intel Xeon), summing to 25 min.", "BoltzTraP2, band interpolation and Boltzmann transport, 3 runs (42 atoms, 15 bands): from 21 s (335 irreducible k-points) to 24 s (626 irreducible k-points) on 4 vCPUs (Intel Xeon), summing to 67 s.", "BoltzTraP2, band interpolation and search for valleys (42 atoms, 15 bands, 235 irreducible k-points): 4 s on 4 vCPUs (Intel Xeon).", "Together these used 15 vCPU-hours."]}}